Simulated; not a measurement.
{"material": "amorphous SiO₂/largely crystalline HfO₂ with an oxide layer of 75% Ta and 25% Sn", "family": "dipole layers between amorphous silica and largely crystalline hafnia", "design": {"dopant": "Ta", "codopant": "Sn", "share": 25}, "added_cations_1e14_per_cm2": {"Sn": 1.81, "Ta": 5.44}, "method": "Learned potentials made this structure. NEP89 quenched the two films, and PET-MAD relaxed them, and then, with every mass set to 25 u, melted the middle of the stack at 5000 K, held it at 3200 K for 4.5 ps, cooled it to 1400 K in 9 ps and then to 100 K, and relaxed it. r²SCAN at 500 eV (PAW, Γ point, dipole correction) then relaxed it for up to 12 steps, towards 0.12 eV/Å. Atoms tagged 0 stayed where the potentials put them, and those tagged 2 moved as one body. The undoped stacks' and crystalline oxides' values were calculated beforehand in the DFT code, with the same PAW files. A threshold shift is the vacuum step of a blank, which is the same stack with a layer of HfO₂, less this stack's.", "check_against_measurements": "This method missed its check: for six elements, differences between mean shifts were 0.32 V off, where 0.25 was allowed and predicting no change gives 0.44. That supports a large change's direction, and not its size. The other quantities are unchecked. No measured shift was compared for Sn.", "limits": "There is no silicon channel, gate metal or fixed charge, and the layer was put at the interface by hand. The potentials have no explicit long-range electrostatics. PET-MAD's energies favour large dipoles more than r²SCAN's do, so it probably exaggerates differences between layers. The slab's free faces can set its gap. The melt's height is fixed by an assumed volume for each oxide, which the added thickness mostly repeats.", "note": "This is one small glass. Its step scatters from glass to glass by 0.6 to 1.2 V, depending on the layer, so only the mean of many is a prediction. A state's shares are as the DFT code divides it among the atoms, and another division would give other shares.", "zero_of_the_shifts": "The blank only adds HfO₂ to HfO₂, which should shift nothing, yet its vacuum step lies 0.26 ± 0.05 V from that of the stack with no layer, for an unknown cause. So the zero of these shifts is unsure by about that much, and those from the blank were mostly more negative than the measured ones. This layer's mean shift is negative from the blank and positive from the stack with no layer, so the calculation doesn't show which way it moves a threshold.", "threshold_shift_of_all_cells_V": {"mean": -0.155, "standard_error": 0.073, "cells": 118, "mean_from_the_stack_with_no_layer": 0.145}, "r2SCAN": {"vacuum_step_hafnia_less_silica_eV": -1.096, "slab_gap_eV": 3.286, "highest_filled_state_shares": {"O": 0.95, "Si": 0.0, "Hf": 0.02, "Ta": 0.02, "Sn": 0.01}, "lowest_empty_state_shares": {"O": 0.52, "Si": 0.04, "Hf": 0.0, "Ta": 0.12, "Sn": 0.31}, "threshold_shift_V": -0.287, "largest_force_left_eV_per_angstrom": 0.108, "dopants": {"Sn": {"effective_coordination_number": 4.52, "oxygen_bond_angstrom": 2.018, "share_of_its_oxygens_on_Si": 0.3, "share_of_its_oxygens_on_Hf": 0.2}, "Ta": {"effective_coordination_number": 5.0, "oxygen_bond_angstrom": 1.935, "share_of_its_oxygens_on_Si": 0.16, "share_of_its_oxygens_on_Hf": 0.48}}, "Si_O_Si_bridges": 45, "oxygens_on_one_Si": 6, "O_O_bonds": 0}, "structure_from_the_learned_potentials": {"cell_angstrom": [10.5, 10.5, 30.0], "elements": "O O O O O O O O Si O Si O O O Si O Si O O Si O Si O O Si Si Si O O O Si O O O Si O Si O O O Si O O O O O O O O Si Si Si Si O Si O O O O Si O O Si O Si O Si O O O Si Si Hf O O Hf Hf O O O O Hf O O O O O Hf O Hf O O O O Hf O O Hf O Hf O Hf O O O O O O Hf O O O O Hf Hf Hf O Hf O O Hf O O O Hf O Hf O O O Hf Hf O O Hf O Hf O O O Hf O Hf O O Ta O O Sn Sn Ta O O O Ta Ta O O O O O O O Ta O O O O Ta O O", "tags": "001010101101101100101000000111100101010101101000101000101111001110101011212122221212212111121121211212122211222212112122112122122122112111121211111111111111111111111111111", "positions_angstrom": [[5.346, 7.885, 5.719], [6.791, 5.822, 6.12], [6.22, 1.059, 10.373], [0.037, 2.566, 6.935], [6.829, 6.385, 12.045], [3.437, 4.273, 8.354], [8.05, 4.008, 12.188], [1.665, 0.792, 5.967], [3.866, 8.741, 11.349], [8.678, 2.165, 10.442], [1.586, 2.216, 6.729], [7.093, 4.871, 9.944], [0.309, 8.3, 11.79], [2.336, 8.826, 7.466], [7.727, 0.953, 9.773], [1.825, 3.52, 10.214], [7.77, 0.373, 6.568], [4.191, 5.452, 6.096], [5.379, 4.244, 12.007], [1.474, 7.513, 7.942], [4.65, 1.415, 12.561], [8.383, 5.905, 6.389], [7.542, 0.557, 8.164], [5.347, 9.317, 7.916], [9.937, 8.491, 6.179], [5.214, 8.133, 9.03], [2.143, 9.734, 6.105], [0.169, 3.312, 12.152], [5.175, 8.484, 12.266], [3.821, 10.283, 10.854], [0.579, 9.389, 13.011], [5.153, 6.782, 8.115], [8.458, 3.424, 8.255], [2.849, 3.689, 12.661], [2.932, 2.97, 9.169], [5.877, 8.302, 16.808], [5.375, 6.476, 6.518], [7.754, 8.692, 12.489], [8.534, 5.994, 8.015], [3.918, 8.001, 9.912], [9.028, 3.075, 6.757], [7.34, 0.78, 12.901], [9.675, 4.631, 10.216], [8.937, 9.77, 6.269], [1.33, 5.7, 11.707], [9.098, 7.178, 5.643], [3.725, 9.862, 5.664], [1.899, 6.135, 7.162], [8.414, 10.234, 10.595], [8.52, 4.809, 9.125], [6.59, 7.919, 11.684], [2.922, 4.879, 6.924], [5.168, 9.394, 6.287], [10.449, 7.977, 7.634], [8.347, 10.173, 12.217], [0.84, 8.941, 5.4], [6.49, 8.162, 10.061], [1.904, 10.333, 13.039], [9.78, 10.366, 12.918], [4.337, 4.138, 13.288], [6.382, 10.398, 5.854], [2.355, 1.893, 8.116], [1.407, 7.236, 11.191], [4.072, 2.278, 10.038], [9.286, 3.428, 11.293], [8.192, 1.866, 6.06], [4.718, 1.138, 10.958], [2.261, 3.598, 6.132], [1.448, 7.258, 9.564], [8.988, 4.465, 5.905], [1.568, 4.088, 11.708], [6.804, 4.858, 11.549], [3.79, 2.406, 24.174], [9.002, 0.525, 20.643], [2.501, 4.159, 24.544], [5.181, 7.37, 18.956], [1.125, 4.158, 23.075], [0.003, 9.408, 22.778], [7.782, 5.901, 22.584], [7.777, 9.403, 22.583], [4.062, 2.994, 17.253], [3.787, 9.406, 24.175], [3.868, 0.385, 20.814], [5.256, 5.907, 22.777], [4.941, 7.656, 24.596], [3.038, 0.881, 18.614], [2.529, 9.406, 22.592], [5.271, 4.103, 18.376], [1.68, 4.13, 20.978], [0.083, 4.182, 18.552], [0.89, 9.335, 19.024], [7.747, 7.655, 24.536], [6.518, 0.716, 20.933], [4.6, 5.948, 17.383], [1.124, 7.659, 23.076], [9.001, 7.91, 20.247], [2.496, 0.656, 24.546], [2.618, 9.426, 20.271], [1.334, 7.615, 20.917], [3.793, 5.906, 24.172], [6.826, 4.15, 17.074], [6.376, 4.158, 23.069], [1.244, 0.742, 20.755], [10.188, 7.659, 24.6], [4.943, 4.157, 24.597], [2.499, 7.659, 24.548], [2.291, 2.4, 15.186], [1.479, 5.901, 18.87], [9.036, 9.406, 24.167], [2.533, 5.91, 22.591], [0.005, 2.409, 22.778], [5.252, 9.408, 22.779], [4.436, 5.456, 19.754], [9.037, 2.407, 24.168], [5.136, 0.939, 19.307], [10.347, 0.586, 19.092], [4.939, 0.658, 24.599], [2.593, 2.322, 20.418], [7.746, 0.659, 24.532], [10.186, 0.657, 24.596], [0.148, 7.416, 19.211], [6.532, 7.65, 20.959], [7.748, 4.16, 24.545], [9.633, 2.676, 19.496], [6.369, 0.658, 23.067], [7.779, 2.415, 22.584], [7.729, 9.442, 20.464], [0.008, 5.909, 22.783], [10.19, 4.156, 24.598], [9.326, 5.96, 14.921], [1.122, 0.658, 23.074], [9.037, 5.905, 24.17], [7.218, 0.638, 15.732], [9.582, 5.547, 19.632], [6.371, 7.658, 23.066], [3.798, 7.77, 20.469], [2.678, 5.938, 20.502], [0.454, 8.53, 14.401], [6.635, 2.287, 18.873], [2.531, 2.404, 22.592], [7.812, 6.053, 20.448], [5.253, 2.408, 22.779], [7.857, 2.332, 20.447], [7.049, 4.181, 20.873], [9.57, 4.259, 16.889], [6.342, 1.565, 14.299], [8.608, 10.079, 18.295], [3.809, 8.07, 15.344], [5.008, 6.484, 15.536], [3.126, 1.046, 14.029], [8.0, 4.518, 15.741], [4.117, 5.528, 14.048], [6.823, 5.903, 15.099], [7.617, 2.998, 14.693], [4.039, 9.488, 16.541], [2.395, 1.961, 17.083], [0.543, 1.468, 17.44], [8.25, 8.712, 15.856], [2.599, 0.104, 16.092], [4.843, 0.3, 14.81], [4.434, 2.816, 19.916], [10.379, 7.399, 17.194], [2.671, 7.905, 11.992], [9.72, 7.635, 15.517], [4.984, 3.034, 14.324], [5.357, 0.264, 17.328], [6.27, 9.36, 19.056], [1.876, 3.204, 18.611], [7.145, 9.784, 17.081], [6.804, 6.187, 18.799], [3.591, 8.77, 18.23]]}, "structure_after_r2SCAN": {"cell_angstrom": [10.5, 10.5, 30.0], "elements": "O O O O O O O O Si O Si O O O Si O Si O O Si O Si O O Si Si Si O O O Si O O O Si O Si O O O Si O O O O O O O O Si Si Si Si O Si O O O O Si O O Si O Si O Si O O O Si Si Hf O O Hf Hf O O O O Hf O O O O O Hf O Hf O O O O Hf O O Hf O Hf O Hf O O O O O O Hf O O O O Hf Hf Hf O Hf O O Hf O O O Hf O Hf O O O Hf Hf O O Hf O Hf O O O Hf O Hf O O Ta O O Sn Sn Ta O O O Ta Ta O O O O O O O Ta O O O O Ta O O", "tags": "001010101101101100101000000111100101010101101000101000101111001110101011212122221212212111121121211212122211222212112122112122122122112111121211111111111111111111111111111", "positions_angstrom": [[5.346, 7.885, 5.719], [6.791, 5.822, 6.12], [6.172, 0.985, 10.317], [0.037, 2.566, 6.935], [6.661, 6.343, 12.045], [3.437, 4.273, 8.354], [8.035, 4.034, 12.191], [1.665, 0.792, 5.967], [3.819, 8.743, 11.328], [8.602, 2.156, 10.45], [1.586, 2.216, 6.729], [7.088, 4.859, 9.947], [0.279, 8.248, 11.752], [2.336, 8.826, 7.466], [7.696, 0.922, 9.77], [1.78, 3.505, 10.164], [7.77, 0.373, 6.568], [4.191, 5.452, 6.096], [5.365, 4.115, 12.007], [1.474, 7.513, 7.942], [4.627, 1.342, 12.511], [8.383, 5.905, 6.389], [7.542, 0.557, 8.164], [5.347, 9.317, 7.916], [9.937, 8.491, 6.179], [5.214, 8.133, 9.03], [2.143, 9.734, 6.105], [0.13, 3.253, 12.116], [5.148, 8.537, 12.236], [3.73, 10.277, 10.802], [0.501, 9.33, 12.986], [5.153, 6.782, 8.115], [8.458, 3.424, 8.255], [2.786, 3.559, 12.581], [2.932, 2.97, 9.169], [5.572, 8.137, 16.633], [5.375, 6.476, 6.518], [7.752, 8.604, 12.454], [8.534, 5.994, 8.015], [3.912, 7.999, 9.898], [9.028, 3.075, 6.757], [7.24, 0.66, 12.854], [9.661, 4.616, 10.22], [8.937, 9.77, 6.269], [1.311, 5.654, 11.698], [9.098, 7.178, 5.643], [3.725, 9.862, 5.664], [1.899, 6.135, 7.162], [8.39, 10.201, 10.572], [8.52, 4.809, 9.125], [6.535, 7.887, 11.675], [2.922, 4.879, 6.924], [5.168, 9.394, 6.287], [10.449, 7.977, 7.634], [8.298, 10.108, 12.19], [0.84, 8.941, 5.4], [6.485, 8.138, 10.056], [1.835, 10.258, 12.992], [9.727, 10.337, 12.877], [4.25, 4.039, 13.23], [6.382, 10.398, 5.854], [2.355, 1.893, 8.116], [1.389, 7.192, 11.179], [4.068, 2.289, 10.04], [9.239, 3.411, 11.288], [8.192, 1.866, 6.06], [4.681, 1.095, 10.909], [2.261, 3.598, 6.132], [1.448, 7.228, 9.555], [8.988, 4.465, 5.905], [1.512, 4.041, 11.664], [6.751, 4.819, 11.545], [3.433, 2.249, 24.012], [8.675, 0.364, 20.489], [2.144, 4.002, 24.382], [4.839, 7.221, 18.829], [0.768, 4.001, 22.912], [-0.354, 9.251, 22.616], [7.425, 5.744, 22.422], [7.42, 9.246, 22.421], [3.82, 2.82, 17.16], [3.43, 9.249, 24.013], [3.54, 0.239, 20.657], [4.899, 5.75, 22.614], [4.584, 7.499, 24.433], [2.724, 0.752, 18.473], [2.172, 9.249, 22.43], [5.011, 3.981, 18.268], [1.307, 3.98, 20.812], [-0.209, 4.035, 18.436], [0.568, 9.193, 18.879], [7.39, 7.498, 24.374], [6.181, 0.553, 20.764], [4.288, 5.795, 17.238], [0.767, 7.502, 22.914], [8.648, 7.747, 20.09], [2.139, 0.499, 24.384], [2.279, 9.286, 20.12], [0.979, 7.46, 20.764], [3.436, 5.749, 24.01], [6.577, 3.994, 16.94], [6.019, 4.0, 22.907], [0.916, 0.604, 20.597], [9.83, 7.502, 24.437], [4.586, 4.0, 24.435], [2.142, 7.502, 24.385], [2.021, 2.343, 15.072], [1.137, 5.77, 18.715], [8.678, 9.249, 24.005], [2.175, 5.753, 22.429], [-0.352, 2.251, 22.616], [4.894, 9.251, 22.617], [4.083, 5.314, 19.61], [8.68, 2.25, 24.006], [4.806, 0.812, 19.142], [10.018, 0.444, 18.939], [4.582, 0.5, 24.437], [2.282, 2.176, 20.274], [7.388, 0.502, 24.37], [9.828, 0.5, 24.434], [-0.2, 7.277, 19.054], [6.178, 7.49, 20.791], [7.391, 4.002, 24.383], [9.312, 2.527, 19.36], [6.011, 0.501, 22.905], [7.422, 2.258, 22.422], [7.398, 9.287, 20.318], [-0.349, 5.752, 22.621], [9.833, 3.998, 24.436], [9.073, 5.859, 14.768], [0.765, 0.501, 22.912], [8.68, 5.748, 24.008], [6.982, 0.537, 15.66], [9.24, 5.401, 19.463], [6.014, 7.501, 22.904], [3.442, 7.62, 20.318], [2.32, 5.792, 20.346], [0.284, 8.454, 14.35], [6.338, 2.114, 18.713], [2.174, 2.247, 22.43], [7.478, 5.895, 20.293], [4.896, 2.251, 22.616], [7.535, 2.172, 20.294], [6.695, 4.019, 20.69], [9.325, 4.151, 16.753], [6.154, 1.436, 14.2], [8.319, 9.922, 18.138], [3.528, 7.953, 15.185], [4.786, 6.416, 15.442], [2.99, 1.057, 13.946], [7.753, 4.405, 15.622], [3.976, 5.445, 13.926], [6.589, 5.801, 15.001], [7.39, 2.892, 14.546], [3.737, 9.365, 16.386], [2.108, 1.872, 16.962], [0.254, 1.369, 17.328], [7.946, 8.576, 15.675], [2.355, 0.051, 15.953], [4.621, 0.157, 14.696], [4.13, 2.676, 19.789], [10.026, 7.284, 17.053], [2.658, 7.858, 11.967], [9.457, 7.534, 15.35], [4.751, 2.903, 14.312], [5.072, 0.094, 17.187], [5.987, 9.166, 18.87], [1.614, 3.111, 18.477], [6.861, 9.617, 16.932], [6.445, 5.986, 18.66], [3.286, 8.648, 18.081]]}, "run_times": ["melt and quench of 2 cells with the learned potential PET-MAD, 64 runs (171 atoms): 2,475 to 5,397 s each on 4 vCPUs (AMD EPYC, Intel Xeon).", "r²SCAN relaxation, 128 runs (171 atoms): 139 to 2,448 s each on 16 vCPUs (AMD EPYC, Intel Xeon).", "HSE06 single point, 4 runs (171 atoms): 484 to 1,053 s each on 16 vCPUs (AMD EPYC, Intel Xeon)."]}